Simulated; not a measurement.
{"formula": "CsSmSiS4", "space_group": "P2_12_12_1", "property": "infrared spectrum", "method": {"name": "r²SCAN+rVV10, from the harmonic vibrations at Γ and the Born charges, with the response to a field in r²SCAN", "program": "our DFT code", "known_error": "In our tests of r²SCAN on 200 measured infrared and Raman lines of 41 crystals, half of the frequencies were within 1.6% and nine in ten within 7%, soft ones worst, but no intensity was compared with a measurement; none of those tests used our PAW files with 4f in the core."}, "notes": ["By symmetry, the optical modes are 21A, seen in Raman spectra alone; and 20B1 + 20B2 + 20B3, seen in both Raman and infrared spectra.", "Only a few kinds of bond are examined in naming a mode's motion, so it may also stretch others.", "The lines are at their harmonic, transverse frequencies. Stability away from Γ wasn't calculated. Intensities are areas, averaged over directions and for a mole of the formula as it's written. A relative one has the largest as 100, and is null where symmetry forbids the line. Brackets give the direction of the field that is absorbed. Only the main shares of the kinetic energy are given.", "The remaining notes are on the crystal's structure and ground state.", "Sm is calculated as trivalent, with its 4f electrons held in the core, so their moment and levels are left out. Its PAW file is pslibrary's, regenerated with an added f projector that was set by agreement with VASP.", "Sm's empty 4f level may really lie below the conduction band, and narrow the gap.", "The gap in r²SCAN+rVV10 is usually too narrow, unless a real 4f level lies inside it."], "caution": "Some of these results are doubtful; see the notes after them.", "structure": {"cell": {"a": 6.378, "b": 6.708, "c": 17.629}, "sites": [["Cs", "4a", -0.0032, 0.0098, 0.0325], ["Sm", "4a", 0.2069, 0.5164, 0.728], ["Si", "4a", 0.2109, 0.0182, 0.3353], ["S", "4a", 0.0517, 0.5147, 0.0933], ["S", "4a", 0.0698, 0.7489, 0.8564], ["S", "4a", 0.1061, 0.246, 0.8482], ["S", "4a", 0.1181, 0.0651, 0.221]], "relaxed_in": "r²SCAN+rVV10", "starting_structure": "a measured one from the Crystallography Open Database"}, "values": {"infrared_active_lines": 60, "strongest_line_cm-1": 501, "its_intensity_km_per_mol": 406, "total_intensity_km_per_mol": 2175, "highest_polar_longitudinal_frequency_cm-1": 587, "lines": [{"frequency_cm-1": 21, "symmetry": "B1 (∥ c)", "relative_intensity": 0, "raman_active": true, "kinetic_energy": "Sm 51%, S 40%"}, {"frequency_cm-1": 26, "symmetry": "A", "relative_intensity": null, "raman_active": true, "kinetic_energy": "Sm 45%, S 34%"}, {"frequency_cm-1": 31, "symmetry": "A", "relative_intensity": null, "raman_active": true, "kinetic_energy": "Cs 99%"}, {"frequency_cm-1": 38, "symmetry": "B3 (∥ a)", "relative_intensity": 2, "raman_active": true, "kinetic_energy": "Cs 68%, Sm 18%"}, {"frequency_cm-1": 40, "symmetry": "B2 (∥ b)", "relative_intensity": 0, "raman_active": true, "kinetic_energy": "Cs 99%"}, {"frequency_cm-1": 41, "symmetry": "B1 (∥ c)", "relative_intensity": 0, "raman_active": true, "kinetic_energy": "Cs 99%"}, {"frequency_cm-1": 43, "symmetry": "B1 (∥ c)", "relative_intensity": 0, "raman_active": true, "kinetic_energy": "Cs 91%"}, {"frequency_cm-1": 51, "symmetry": "B3 (∥ a)", "relative_intensity": 0, "raman_active": true, "kinetic_energy": "Sm 46%, S 30%, Cs 18%"}, {"frequency_cm-1": 54, "symmetry": "B3 (∥ a)", "relative_intensity": 0, "raman_active": true, "kinetic_energy": "Cs 78%"}, {"frequency_cm-1": 55, "symmetry": "B2 (∥ b)", "relative_intensity": 0, "raman_active": true, "kinetic_energy": "Cs 62%, Sm 25%"}, {"frequency_cm-1": 58, "symmetry": "A", "relative_intensity": null, "raman_active": true, "kinetic_energy": "Cs 78%"}, {"frequency_cm-1": 66, "symmetry": "A", "relative_intensity": null, "raman_active": true, "kinetic_energy": "Cs 94%"}, {"frequency_cm-1": 70, "symmetry": "B3 (∥ a)", "relative_intensity": 0, "raman_active": true, "kinetic_energy": "Cs 95%"}, {"frequency_cm-1": 80, "symmetry": "B2 (∥ b)", "relative_intensity": 0, "raman_active": true, "kinetic_energy": "Cs 63%, Sm 25%"}, {"frequency_cm-1": 84, "symmetry": "A", "relative_intensity": null, "raman_active": true, "kinetic_energy": "Sm 74%, S 21%"}, {"frequency_cm-1": 85, "symmetry": "B2 (∥ b)", "relative_intensity": 0, "raman_active": true, "kinetic_energy": "Sm 48%, Cs 35%"}, {"frequency_cm-1": 86, "symmetry": "B1 (∥ c)", "relative_intensity": 9, "raman_active": true, "kinetic_energy": "Cs 67%, Sm 20%"}, {"frequency_cm-1": 88, "symmetry": "A", "relative_intensity": null, "raman_active": true, "kinetic_energy": "Sm 73%, S 22%"}, {"frequency_cm-1": 88, "symmetry": "B2 (∥ b)", "relative_intensity": 0, "raman_active": true, "kinetic_energy": "Sm 75%, S 21%"}, {"frequency_cm-1": 90, "symmetry": "B3 (∥ a)", "relative_intensity": 0, "raman_active": true, "kinetic_energy": "Sm 84%"}, {"frequency_cm-1": 90, "symmetry": "B1 (∥ c)", "relative_intensity": 0, "raman_active": true, "kinetic_energy": "Sm 86%"}, {"frequency_cm-1": 100, "symmetry": "B2 (∥ b)", "relative_intensity": 24, "raman_active": true, "kinetic_energy": "S 67%, Sm 24%", "motion": "stretches Sm–S"}, {"frequency_cm-1": 101, "symmetry": "A", "relative_intensity": null, "raman_active": true, "kinetic_energy": "S 66%, Sm 24%", "motion": "stretches Sm–S"}, {"frequency_cm-1": 126, "symmetry": "B1 (∥ c)", "relative_intensity": 0, "raman_active": true, "kinetic_energy": "S 68%, Si 21%", "motion": "shifts SiS₄ groups"}, {"frequency_cm-1": 126, "symmetry": "B3 (∥ a)", "relative_intensity": 0, "raman_active": true, "kinetic_energy": "S 67%, Si 20%", "motion": "shifts SiS₄ groups"}, {"frequency_cm-1": 135, "symmetry": "B2 (∥ b)", "relative_intensity": 2, "raman_active": true, "kinetic_energy": "S 81%"}, {"frequency_cm-1": 136, "symmetry": "A", "relative_intensity": null, "raman_active": true, "kinetic_energy": "S 83%"}, {"frequency_cm-1": 147, "symmetry": "B2 (∥ b)", "relative_intensity": 0, "raman_active": true, "kinetic_energy": "S 73%"}, {"frequency_cm-1": 147, "symmetry": "A", "relative_intensity": null, "raman_active": true, "kinetic_energy": "S 72%"}, {"frequency_cm-1": 147, "symmetry": "B3 (∥ a)", "relative_intensity": 9, "raman_active": true, "kinetic_energy": "S 87%", "motion": "turns SiS₄ groups"}, {"frequency_cm-1": 148, "symmetry": "B1 (∥ c)", "relative_intensity": 0, "raman_active": true, "kinetic_energy": "S 82%", "motion": "turns SiS₄ groups"}, {"frequency_cm-1": 153, "symmetry": "B1 (∥ c)", "relative_intensity": 8, "raman_active": true, "kinetic_energy": "S 50%, Sm 31%, Si 18%"}, {"frequency_cm-1": 155, "symmetry": "B3 (∥ a)", "relative_intensity": 48, "raman_active": true, "kinetic_energy": "S 60%, Sm 30%", "motion": "stretches Sm–S"}, {"frequency_cm-1": 156, "symmetry": "A", "relative_intensity": null, "raman_active": true, "kinetic_energy": "S 70%, Sm 16%", "motion": "stretches Sm–S"}, {"frequency_cm-1": 157, "symmetry": "B2 (∥ b)", "relative_intensity": 6, "raman_active": true, "kinetic_energy": "S 70%, Sm 16%", "motion": "stretches Sm–S"}, {"frequency_cm-1": 157, "symmetry": "B1 (∥ c)", "relative_intensity": 1, "raman_active": true, "kinetic_energy": "S 88%", "motion": "turns SiS₄ groups"}, {"frequency_cm-1": 159, "symmetry": "B3 (∥ a)", "relative_intensity": 2, "raman_active": true, "kinetic_energy": "S 84%", "motion": "turns SiS₄ groups"}, {"frequency_cm-1": 167, "symmetry": "B1 (∥ c)", "relative_intensity": 6, "raman_active": true, "kinetic_energy": "S 52%, Sm 32%", "motion": "stretches Sm–S"}, {"frequency_cm-1": 173, "symmetry": "B3 (∥ a)", "relative_intensity": 15, "raman_active": true, "kinetic_energy": "S 43%, Sm 32%, Si 25%"}, {"frequency_cm-1": 175, "symmetry": "A", "relative_intensity": null, "raman_active": true, "kinetic_energy": "S 69%, Sm 19%", "motion": "stretches Sm–S"}, {"frequency_cm-1": 175, "symmetry": "B2 (∥ b)", "relative_intensity": 10, "raman_active": true, "kinetic_energy": "S 69%, Sm 19%", "motion": "stretches Sm–S"}, {"frequency_cm-1": 187, "symmetry": "A", "relative_intensity": null, "raman_active": true, "kinetic_energy": "S 88%", "motion": "turns SiS₄ groups"}, {"frequency_cm-1": 188, "symmetry": "B2 (∥ b)", "relative_intensity": 5, "raman_active": true, "kinetic_energy": "S 88%", "motion": "turns SiS₄ groups"}, {"frequency_cm-1": 190, "symmetry": "B3 (∥ a)", "relative_intensity": 0, "raman_active": true, "kinetic_energy": "S 99%", "motion": "turns SiS₄ groups"}, {"frequency_cm-1": 191, "symmetry": "B1 (∥ c)", "relative_intensity": 0, "raman_active": true, "kinetic_energy": "S 99%", "motion": "turns SiS₄ groups"}, {"frequency_cm-1": 207, "symmetry": "A", "relative_intensity": null, "raman_active": true, "kinetic_energy": "S 94%", "motion": "bends SiS₄ groups"}, {"frequency_cm-1": 208, "symmetry": "B2 (∥ b)", "relative_intensity": 5, "raman_active": true, "kinetic_energy": "S 94%", "motion": "bends SiS₄ groups"}, {"frequency_cm-1": 223, "symmetry": "B1 (∥ c)", "relative_intensity": 0, "raman_active": true, "kinetic_energy": "S 96%", "motion": "bends SiS₄ groups"}, {"frequency_cm-1": 223, "symmetry": "B3 (∥ a)", "relative_intensity": 2, "raman_active": true, "kinetic_energy": "S 96%", "motion": "bends SiS₄ groups"}, {"frequency_cm-1": 227, "symmetry": "A", "relative_intensity": null, "raman_active": true, "kinetic_energy": "S 90%", "motion": "bends SiS₄ groups"}, {"frequency_cm-1": 228, "symmetry": "B2 (∥ b)", "relative_intensity": 11, "raman_active": true, "kinetic_energy": "S 90%", "motion": "bends SiS₄ groups"}, {"frequency_cm-1": 238, "symmetry": "B3 (∥ a)", "relative_intensity": 0, "raman_active": true, "kinetic_energy": "S 89%", "motion": "bends SiS₄ groups"}, {"frequency_cm-1": 239, "symmetry": "B1 (∥ c)", "relative_intensity": 0, "raman_active": true, "kinetic_energy": "S 89%", "motion": "bends SiS₄ groups"}, {"frequency_cm-1": 250, "symmetry": "A", "relative_intensity": null, "raman_active": true, "kinetic_energy": "S 93%", "motion": "bends SiS₄ groups"}, {"frequency_cm-1": 250, "symmetry": "B2 (∥ b)", "relative_intensity": 9, "raman_active": true, "kinetic_energy": "S 93%", "motion": "bends SiS₄ groups"}, {"frequency_cm-1": 263, "symmetry": "B1 (∥ c)", "relative_intensity": 8, "raman_active": true, "kinetic_energy": "S 92%", "motion": "bends SiS₄ groups"}, {"frequency_cm-1": 266, "symmetry": "B3 (∥ a)", "relative_intensity": 0, "raman_active": true, "kinetic_energy": "S 94%", "motion": "bends SiS₄ groups"}, {"frequency_cm-1": 273, "symmetry": "A", "relative_intensity": null, "raman_active": true, "kinetic_energy": "S 90%", "motion": "bends SiS₄ groups"}, {"frequency_cm-1": 273, "symmetry": "B2 (∥ b)", "relative_intensity": 6, "raman_active": true, "kinetic_energy": "S 90%", "motion": "bends SiS₄ groups"}, {"frequency_cm-1": 274, "symmetry": "B1 (∥ c)", "relative_intensity": 0, "raman_active": true, "kinetic_energy": "S 89%", "motion": "bends SiS₄ groups"}, {"frequency_cm-1": 275, "symmetry": "B3 (∥ a)", "relative_intensity": 36, "raman_active": true, "kinetic_energy": "S 88%", "motion": "bends SiS₄ groups"}, {"frequency_cm-1": 291, "symmetry": "A", "relative_intensity": null, "raman_active": true, "kinetic_energy": "S 90%", "motion": "bends SiS₄ groups"}, {"frequency_cm-1": 293, "symmetry": "B2 (∥ b)", "relative_intensity": 0, "raman_active": true, "kinetic_energy": "S 91%", "motion": "bends SiS₄ groups"}, {"frequency_cm-1": 296, "symmetry": "B1 (∥ c)", "relative_intensity": 9, "raman_active": true, "kinetic_energy": "S 88%", "motion": "bends SiS₄ groups"}, {"frequency_cm-1": 299, "symmetry": "B3 (∥ a)", "relative_intensity": 7, "raman_active": true, "kinetic_energy": "S 88%", "motion": "bends SiS₄ groups"}, {"frequency_cm-1": 404, "symmetry": "A", "relative_intensity": null, "raman_active": true, "kinetic_energy": "S 100%", "motion": "stretches Si–S symmetrically"}, {"frequency_cm-1": 405, "symmetry": "B2 (∥ b)", "relative_intensity": 0, "raman_active": true, "kinetic_energy": "S 100%", "motion": "stretches Si–S symmetrically"}, {"frequency_cm-1": 407, "symmetry": "B1 (∥ c)", "relative_intensity": 0, "raman_active": true, "kinetic_energy": "S 100%", "motion": "stretches Si–S symmetrically"}, {"frequency_cm-1": 407, "symmetry": "B3 (∥ a)", "relative_intensity": 0, "raman_active": true, "kinetic_energy": "S 100%", "motion": "stretches Si–S symmetrically"}, {"frequency_cm-1": 500, "symmetry": "A", "relative_intensity": null, "raman_active": true, "kinetic_energy": "Si 61%, S 38%", "motion": "stretches Si–S antisymmetrically"}, {"frequency_cm-1": 501, "symmetry": "B2 (∥ b)", "relative_intensity": 100, "raman_active": true, "kinetic_energy": "Si 62%, S 38%", "motion": "stretches Si–S antisymmetrically"}, {"frequency_cm-1": 503, "symmetry": "B1 (∥ c)", "relative_intensity": 4, "raman_active": true, "kinetic_energy": "Si 61%, S 38%", "motion": "stretches Si–S antisymmetrically"}, {"frequency_cm-1": 503, "symmetry": "B3 (∥ a)", "relative_intensity": 0, "raman_active": true, "kinetic_energy": "Si 61%, S 38%", "motion": "stretches Si–S antisymmetrically"}, {"frequency_cm-1": 530, "symmetry": "A", "relative_intensity": null, "raman_active": true, "kinetic_energy": "Si 64%, S 36%", "motion": "stretches Si–S antisymmetrically"}, {"frequency_cm-1": 531, "symmetry": "B2 (∥ b)", "relative_intensity": 6, "raman_active": true, "kinetic_energy": "Si 64%, S 36%", "motion": "stretches Si–S antisymmetrically"}, {"frequency_cm-1": 538, "symmetry": "B1 (∥ c)", "relative_intensity": 25, "raman_active": true, "kinetic_energy": "Si 62%, S 37%", "motion": "stretches Si–S antisymmetrically"}, {"frequency_cm-1": 542, "symmetry": "B3 (∥ a)", "relative_intensity": 80, "raman_active": true, "kinetic_energy": "Si 63%, S 36%", "motion": "stretches Si–S antisymmetrically"}, {"frequency_cm-1": 562, "symmetry": "A", "relative_intensity": null, "raman_active": true, "kinetic_energy": "Si 66%, S 34%", "motion": "stretches Si–S antisymmetrically"}, {"frequency_cm-1": 565, "symmetry": "B1 (∥ c)", "relative_intensity": 29, "raman_active": true, "kinetic_energy": "Si 67%, S 33%", "motion": "stretches Si–S antisymmetrically"}, {"frequency_cm-1": 567, "symmetry": "B2 (∥ b)", "relative_intensity": 0, "raman_active": true, "kinetic_energy": "Si 66%, S 33%", "motion": "stretches Si–S antisymmetrically"}, {"frequency_cm-1": 570, "symmetry": "B3 (∥ a)", "relative_intensity": 44, "raman_active": true, "kinetic_energy": "Si 64%, S 35%", "motion": "stretches Si–S antisymmetrically"}]}, "ground_state": {"method": "r²SCAN+rVV10", "program": "our DFT code", "energy_above_hull_meV_per_atom": 0, "magnetic_order_without_4f_moments": "none"}, "notes_on_the_results": {"notes": ["The second strongest line, at 542 cm⁻¹, is 80% as strong as the strongest, so a small error could make them change places.", "The Born charges, as means over directions and each element's atoms, are 1.44 for Cs, 3.40 for Sm, 2.34 for Si and −1.80 for S. A line's dipole needn't follow from the mean Born charges, since their principal values run from 1.16 to 1.89 for Cs, from 2.24 to 4.33 for Sm, from 1.49 to 3.02 for Si and from −2.45 to −1.13 for S."]}, "run_times": {"this_property": ["Our DFT code, r²SCAN+rVV10 finite-difference Γ-point phonons with their ground state (28 atoms, 12 k-points): 48 min on 16 vCPUs (Intel Xeon).", "Our DFT code, r²SCAN DFPT permittivity and Born charges with their ground state (28 atoms, 12 k-points, 72-point k-mesh for the field's response in a reduced basis): 62 s on one H100 GPU.", "Together these used 13 vCPU-hours and 62 s of an H100."]}}